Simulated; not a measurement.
{"formula": "InRuO4", "space_group": "P2/c", "property": "altermagnetism and spin splitting", "method": {"name": "r²SCAN", "program": "dft", "known_error": "Its classing of a given order agreed with a second analysis for all 137 antiferromagnets in our tests, so it is as sure as the calculated order and structure."}, "notes": ["These values belong to the calculated collinear order, which may well not be the real one, and another order would have others.", "The remaining notes are on the crystal's structure and ground state.", "r²SCAN can choose the wrong magnetic order, or give one to a crystal that really has none."], "caution": "The crystal's structure or ground state is in some doubt; see the notes after the results.", "structure": {"cell": {"a": 4.688, "b": 5.74, "c": 5.197, "beta": 92.83}, "sites": [["In", "2e", 0, 0.1725, 0.25], ["Ru", "2f", 0.5, 0.6535, 0.25], ["O", "4g", 0.2465, 0.1241, 0.6017], ["O", "4g", 0.2838, 0.3986, 0.0581]], "relaxed_in": "r²SCAN", "starting_structure": "a calculated one from the Open Quantum Materials Database"}, "values": {"is_altermagnet": false, "largest_spin_moment_within_a_sphere_μB": 1.4}, "ground_state": {"method": "r²SCAN", "program": "dft", "energy_above_hull_meV_per_atom": 0, "magnetic_order": "antiferromagnetic"}, "notes_on_the_results": {"notes": ["In the calculated order, spins are opposed in all of the Ru–Ru pairs at 3.14 Å. The real crystal's pattern can be another.", "It isn't an altermagnet, since an inversion takes one spin's atoms to the other's, which makes the two spins' bands the same at every k-point. None of the orders that were searched is one.", "The remaining notes are on the crystal's structure and ground state.", "Without a U, the gap in r²SCAN of a compound with moments on an open d shell can be several times too narrow.", "The ground state leaves out spin–orbit coupling, which is strong on Ru, and can change or remove the moments, and with them the order and any gap."]}}